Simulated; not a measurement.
{"formula": "ScRh3Sb2", "space_group": "C2/m", "property": "electric field gradients and quadrupole couplings", "method": {"name": "r²SCAN", "program": "dft", "known_error": "In our tests on 74 crystals, 83 quadrupole couplings of various elements lay typically 10% from the measured ones, and within 25% four times in five, though small ones can be far off."}, "notes": ["The gradients are for atoms at rest. Vzz is the tensor's principal value of largest size. A coupling is the size of eQVzz/h, for the isotope's tabulated quadrupole moment Q (Stone, IAEA, INDC(NDS)-0833, 2021). A site's number counts its element's sites in the structure's order.", "Spin–orbit coupling is left out, which can move the gradients at and beside Sb. In our tests it moved some heavy elements' by next to nothing, and Bi's in Bi₂Se₃ by over half."], "caution": "The crystal's structure or ground state is in some doubt; see the notes after the results.", "values": {"sites": {"Sc1": {"Vzz_1e21_V_per_m2": 5.38, "asymmetry": 0.63, "isotope": "45Sc", "quadrupole_coupling_size_MHz": 28.6, "highest_NQR_line_MHz": 5.88}, "Sc2": {"Vzz_1e21_V_per_m2": 1.44, "asymmetry": 0.21, "isotope": "45Sc", "quadrupole_coupling_size_MHz": 7.69, "highest_NQR_line_MHz": 1.64}, "Rh1": {"Vzz_1e21_V_per_m2": -2.06, "asymmetry": 0.66}, "Rh2": {"Vzz_1e21_V_per_m2": -4.52, "asymmetry": 0.37}, "Rh3": {"Vzz_1e21_V_per_m2": 4.98, "asymmetry": 0.6}, "Rh4": {"Vzz_1e21_V_per_m2": 1.67, "asymmetry": 0.14}, "Rh5": {"Vzz_1e21_V_per_m2": 2.29, "asymmetry": 0.64}, "Sb1": {"Vzz_1e21_V_per_m2": -13.9, "asymmetry": 0.73, "Vzz_axis": "at 38° to its shortest bond (to Rh)", "isotope": "121Sb", "quadrupole_coupling_size_MHz": 183, "highest_NQR_line_MHz": 50.6}, "Sb2": {"Vzz_1e21_V_per_m2": 6.61, "asymmetry": 0.54, "Vzz_axis": "at 85° to its shortest bond (to Rh)", "isotope": "121Sb", "quadrupole_coupling_size_MHz": 86.8, "highest_NQR_line_MHz": 24.8}, "Sb3": {"Vzz_1e21_V_per_m2": 13.0, "asymmetry": 0.2, "Vzz_axis": "towards a neighbouring Rh", "isotope": "121Sb", "quadrupole_coupling_size_MHz": 171, "highest_NQR_line_MHz": 50.8}}}, "structure": {"cell": {"a": 18.146, "b": 4.167, "c": 9.352, "beta": 110.74}, "sites": [["Sc", "2a", 0, 0, 0], ["Sc", "4i", 0.1345, 0, 0.7043], ["Rh", "2d", 0, 0.5, 0.5], ["Rh", "4i", 0.035, 0, 0.3158], ["Rh", "4i", 0.2078, 0, 0.4068], ["Rh", "4i", 0.3089, 0, 0.0467], ["Rh", "4i", 0.3987, 0, 0.8387], ["Sb", "4i", 0.189, 0, 0.1269], ["Sb", "4i", 0.3621, 0, 0.5365], ["Sb", "4i", 0.4551, 0, 0.1904]], "relaxed_in": "r²SCAN", "starting_structure": "a guess, made by putting other elements into a known structure and scaling its cell"}, "ground_state": {"method": "r²SCAN", "program": "dft", "energy_above_hull_meV_per_atom": 122, "magnetic_order": "none"}, "notes_on_the_results": {"notes": ["By Löwdin's projections, Sb1's p orbital along the axis of Vzz holds 1.17 electrons, and the two across it 1.11 each on average; Sb2's p orbital along the axis of Vzz holds 1.12 electrons, and the two across it 1.17 each on average; Sb3's p orbital along the axis of Vzz holds 1.14 electrons, and the two across it 1.18 each on average. These counts move charge from anions to cations, so they compare only between sites with like neighbours, and to about 0.03 electron. In our tests an imbalance of under 0.2 electron followed the gradient poorly.", "At Sc1, Sc2, Rh1, Rh2, Rh3, Rh4 and Rh5, a coarser mesh of k-points may change the gradient by up to a quarter, or by 0.04 × 10²¹ V/m² where it is small.", "The remaining notes are on the crystal's structure and ground state.", "The crystal's relaxation moved far from the starting structure."]}, "run_times": {"this_property": ["r²SCAN single point with electric field gradients, 2 runs (18 atoms): 19 s (288 k-points) and 1.7 min (648 k-points) on 16 vCPUs.", "r²SCAN single point (18 atoms, 288 k-points): 79 s on 16 vCPUs (Intel Xeon).", "Together these used 54 vCPU-minutes."]}}